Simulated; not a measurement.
{"formula": "LiCaUS4", "space_group": "Imma", "property": "electric field gradients and quadrupole couplings", "method": {"name": "r²SCAN+rVV10", "program": "dft", "known_error": "In our tests on 74 crystals, none a known magnet or with a U, 83 quadrupole couplings lay typically 10% from the measured ones, but small ones can be far off, and in four salts with nearly degenerate d orbitals Fe's Mössbauer splittings were mostly 1.6 to 3 times too large."}, "notes": ["The gradients are for atoms at rest. Vzz is the tensor's principal value of largest size. A coupling is the size of eQVzz/h, for the isotope's tabulated quadrupole moment Q (Stone, IAEA, INDC(NDS)-0833, 2021). A site's number counts its element's sites in the structure's order.", "Spin–orbit coupling is left out, which can move the gradients at and beside U. In our tests it moved some heavy elements' by next to nothing, and Bi's in Bi₂Se₃ by over half.", "The gradients are those of the magnetic state, whose order, uneven filling of the orbitals or slight distortion can give a site a gradient or an asymmetry that the structure's symmetry forbids. Where it makes a site's atoms differ, the largest is given. An NQR line leaves out the hyperfine field of that order, which would split it.", "The remaining notes are on the crystal's structure and ground state.", "A partly filled 5f shell has several states in r²SCAN, and a calculation can end in one that is up to 0.1 eV per atom above the lowest, with another gap and another ranking of the magnetic orders.", "The ground state's moments on uranium are the spins alone, without the orbital moments that spin–orbit coupling brings. The real moments on uranium, and their order, may be quite different, or they may vanish.", "r²SCAN puts the filled 5f levels of uranium too high and the empty ones too low, so the real gap may be much wider than r²SCAN's.", "With spin–orbit coupling a gap in r²SCAN+rVV10 is usually too narrow, so it needn't be nearer the real one than the gap without.", "r²SCAN+rVV10 can choose the wrong magnetic order, or give one to a crystal that really has none."], "values": {"sites": {"Li": {"Vzz_1e21_V_per_m2": -0.046, "asymmetry": 0.71, "Vzz_axis": "along b", "isotope": "7Li", "quadrupole_coupling_size_MHz": 0.045, "highest_NQR_line_MHz": 0.024}, "Ca": {"Vzz_1e21_V_per_m2": 1.27, "asymmetry": 0.23, "isotope": "43Ca", "quadrupole_coupling_size_MHz": 1.26, "highest_NQR_line_MHz": 0.268}, "U": {"Vzz_1e21_V_per_m2": null}, "S1": {"Vzz_1e21_V_per_m2": 0.84, "asymmetry": 0.1, "isotope": "33S", "quadrupole_coupling_size_MHz": 1.41, "highest_NQR_line_MHz": 0.706}, "S2": {"Vzz_1e21_V_per_m2": -1.96, "asymmetry": 0.25, "isotope": "33S", "quadrupole_coupling_size_MHz": 3.28, "highest_NQR_line_MHz": 1.66}}}, "structure": {"cell": {"a": 7.817, "b": 8.06, "c": 11.057}, "sites": [["Li", "4e", 0, 0.25, 0.645], ["Ca", "4c", 0.25, 0.25, 0.25], ["U", "4a", 0, 0, 0], ["S", "8h", 0, 0.0051, 0.2305], ["S", "8i", 0.2257, 0.25, 0.9959]], "relaxed_in": "r²SCAN+rVV10", "starting_structure": "a calculated one from the Alexandria database"}, "ground_state": {"method": "r²SCAN+rVV10", "program": "dft", "energy_above_hull_meV_per_atom": 61, "magnetic_order": "antiferromagnetic"}, "notes_on_the_results": {"notes": ["In 10²¹ V/m², Vzz comes out as +23.2 (asymmetry 0.52) at U. That isn't given as a value, since the f shell may be partly filled, and this calculation can't be relied on for which of its orbitals are filled."]}, "run_times": {"this_property": ["r²SCAN+rVV10 single point with electric field gradients (28 atoms, 64 k-points, spin-polarised): 97 s on 16 vCPUs (Intel Xeon)."]}}